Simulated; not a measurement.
{"formula": "TiCu2P2", "space_group": "P-3m1", "property": "electron–phonon coupling and superconductivity", "method": {"name": "Harmonic phonons and their coupling to the electrons by linear response in r²SCAN, without spin–orbit coupling, and then the isotropic Eliashberg equations, with an assumed μ* of 0.13, the conventional value (arXiv:cond-mat/9604124), which we take at the phonons' root mean square energy", "program": "dft", "known_error": "In our tests on 39 superconductors it gave 0.3 to 5.5 times the measured transition temperature, and typically 1.3 times, on 20 its λ was typically 1.5 times the value inferred from experiment, and a few metals that hardly superconduct, or don't, got transitions of up to 12 K."}, "notes": ["The mesh of phonons stands for a supercell 11 Å wide. The electrons' smearing of 0.4 eV, with which the phonons were calculated, can hide a weak charge-density wave. For the sums over the Fermi surface, the phonons and their coupling were interpolated onto a much denser mesh.", "A transition temperature of zero means that none was found down to 0.1 K."], "values": {"electron_phonon_coupling_lambda": 0.13, "lambda_by_the_element_that_moves": {"Ti": 0.04, "Cu": 0.05, "P": 0.04}, "three_lowest_branches_share_of_lambda_percent": 17, "most_strongly_coupled_share_of_the_zone_that_gives_half_of_lambda_percent": 22, "superconducting_temperature_K": 0.0, "superconducting_temperature_at_other_mu_star_K": {"0.10": 0, "0.16": 0}, "superconducting_temperature_anisotropic_K": 0.0, "sommerfeld_coefficient_with_phonon_enhancement_mJ_per_K2_per_mol_of_formula_units": 2.3, "states_of_both_spins_at_fermi_level_per_eV_per_atom": 0.18, "plasma_energy_eV": 2.5, "root_mean_square_fermi_speed_1e6_m_per_s": 0.44, "coupling_weighted_logarithmic_mean_phonon_energy_meV": 22, "coupling_weighted_root_mean_square_phonon_energy_meV": 27, "lambda_times_mean_square_phonon_energy_meV2": 99, "phonon_energy_below_which_half_of_lambda_lies_meV": 20, "highest_phonon_energy_meV": 48}, "structure": {"cell": {"a": 3.703, "c": 6}, "sites": [["Ti", "1a", 0, 0, 0], ["Cu", "2d", "1/3", "2/3", 0.3656], ["P", "2d", "1/3", "2/3", 0.7627]], "relaxed_in": "r²SCAN", "starting_structure": "a calculated one, made by putting other elements into a structure from the Materials Project or the Crystallography Open Database and relaxing it with the learned potential PET-OMat"}, "ground_state": {"method": "r²SCAN", "program": "dft", "energy_above_hull_meV_per_atom": 0, "magnetic_order": "none"}, "notes_on_the_results": {"notes": ["With an eighth of the points on the mesh for the Fermi surface, λ comes out 6% higher. That is usually mostly the coarser mesh's own error, and no error bar. The full mesh's density of states is within 3% of the converged one. The phonons' own mesh wasn't refined. At q = (0.5, 0, 0) and q = (0.5, 0, 0.5) in the reciprocal axes of the cell that is given, where a distortion would double the primitive cell, the phonons are merely interpolated, so an instability there could be missed."]}, "run_times": {"this_property": ["r²SCAN single point, 2 runs (5 atoms): 5 s (144 k-points) and 12 s (1,352 k-points) on 4 vCPUs (Intel Xeon).", "r²SCAN relaxation (5 atoms, 600 k-points, 3 steps): 10 s on 4 vCPUs (Intel Xeon).", "r²SCAN DFPT electron–phonon coupling with its ground state, Boltzmann resistivity and Eliashberg equations (5 atoms, 486 k-points, 18-point q-mesh, 9,216-point fine k- and q-mesh): 19 min on 16 vCPUs (Intel Xeon).", "Together these used 5.2 vCPU-hours."]}}